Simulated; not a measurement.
{"formula": "Sc2Zr5O13", "space_group": "R3", "property": "large polarons", "method": {"name": "r²SCAN, by Fröhlich's model and Feynman's solution of it, from the band masses, the Born charges and the vibrations at Γ", "program": "dft", "known_error": "In our tests on six simple semiconductors and halides, the electrons' coupling lay within 20% of the value that follows from measurements in five (listed by Devreese, arXiv:cond-mat/0004497) and was half of it in CuCl (whose measured phonon we took from memory), and holes, edges of d or f bands and compounds of Pb, Bi or Po weren't tested."}, "notes": ["Masses are in electron masses, at the polar phonons' energy from each band edge, and α is the Fröhlich coupling. The model leaves out short-range forces, which can trap a carrier whatever its α.", "Here k is in the reciprocal vectors of the cell that is given.", "The remaining notes are on the crystal's structure and ground state.", "The gap in r²SCAN is typically 20 to 30% too narrow, by our tests."], "values": {"electron_frohlich_coupling": 5.06, "electron_polaron_binding_meV": 401, "electron_polaron_mass_m_e": null, "hole_frohlich_coupling": 5.04, "hole_polaron_binding_meV": 401, "hole_polaron_mass_m_e": null, "mean_longitudinal_polar_phonon_meV": 73}, "structure": {"cell": {"a": 9.57, "c": 17.37}, "sites": [["Sc", "3a", 0, 0, 0], ["Sc", "9b", 0.0394, 0.2648, 0.6652], ["Zr", "3a", 0, 0, 0.4978], ["Zr", "9b", 0.0356, 0.2266, 0.1703], ["Zr", "9b", 0.1041, 0.705, 0.9905], ["Zr", "9b", 0.1473, 0.7061, 0.4848], ["O", "3a", 0, 0, 0.1358], ["O", "3a", 0, 0, 0.8488], ["O", "9b", 0.0168, 0.8189, 0.4358], ["O", "9b", 0.0245, 0.1953, 0.2945], ["O", "9b", 0.0386, 0.2509, 0.791], ["O", "9b", 0.0728, 0.2387, 0.045], ["O", "9b", 0.1173, 0.7013, 0.8643], ["O", "9b", 0.1468, 0.4659, 0.2189], ["O", "9b", 0.1572, 0.6925, 0.3604], ["O", "9b", 0.1671, 0.7324, 0.6123]], "relaxed_in": "r²SCAN", "starting_structure": "a calculated one from the Materials Project"}, "ground_state": {"method": "r²SCAN", "program": "dft", "energy_above_hull_meV_per_atom": 38, "magnetic_order": "none"}, "notes_on_the_results": {"notes": ["ε∞ is 4.87 and ε₀ is 30.0, and 1/ε∞ − 1/ε₀, as a mean over directions, is 0.172. The longitudinal polar modes that screen most lie between 57 and 90 meV.", "Electrons, at the zone-boundary point k = (0.5, 0, 0.5): the conductivity mass is 5.2, and α uses ⟨√m⟩² = 4.4. Summed over the polar modes, α is 5.06, and with a mean phonon of 73 meV the length √(ħ/2mω) is 3.4 Å. The polaron is bound by 401 meV, and its mass is 25. With the band's anisotropy, the coupling adds to the polaron's mass, to first order, as α = 5.83 would in a round band. By direction and band, the masses run from about 2.0 to 11 or more, so one mass stands for them only roughly. The polaron's mass counts as no value, since at so strong a coupling it rises steeply with any error in α, and the carrier may trap itself.", "Holes, at the zone-boundary point k = (0, 0, 1.5): the conductivity mass is 5.0, and α uses ⟨√m⟩² = 4.5. Summed over the polar modes, α is 5.04, and with a mean phonon of 74 meV the length √(ħ/2mω) is 3.4 Å. The polaron is bound by 401 meV, and its mass is 23. With the band's anisotropy, the coupling adds to the polaron's mass, to first order, as α = 5.80 would in a round band. By direction and band, the masses run from about 1.8 to 7.4 or more, so one mass stands for them only roughly. The polaron's mass counts as no value, since at so strong a coupling it rises steeply with any error in α, and the carrier may trap itself. Many carriers would lie further from the edge than the band was followed, so the conductivity mass and the polaron's mass are rough.", "Each band within 0.12 eV of an edge is calculated out to 0.4 Å⁻¹ from it, and interpolated smoothly between the calculated directions. The conductivity mass is from the carriers' mean squared speed in those bands, by Boltzmann's weights. Their kT is set to two fifths of the phonons' energy, so that a parabolic band's current would be carried at that energy.", "For the coupling and the range of masses, a band is taken as a parabola in each direction, which understates α and the polaron's mass where it flattens further out. Where it doesn't reach the phonons' energy, the parabola is fitted where it comes nearest to that, and is rough. In the coupling, a split-off band counts by its Boltzmann factor at 300 K, or is left out if it's over 0.04 eV away and flat in some direction. A polaron's mass is the conductivity mass times the factor that Feynman's whole solution gives for the ellipsoid that best fits its band."]}, "run_times": {"this_property": ["r²SCAN DFPT Γ-point phonons, permittivity and Born charges with their ground state (40 atoms, 3×3×3 k-mesh, further k-points of its own for the field's response): 7 s on one H100 GPU.", "r²SCAN single point with band energies, 2 runs (40 atoms, 3×3×3 k-mesh): 46 s (bands at 77 k-points) and 96 s (bands at 189 k-points) on 16 vCPUs (AMD EPYC).", "Together these used 38 vCPU-minutes and 7 s of an H100."]}}